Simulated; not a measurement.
{"subject": "Diffusion of one Hf adatom on α-quartz SiO₂(0001) with 9.7 geminal silanols per nm²", "series": ["Adatoms on α-quartz SiO₂(0001) with 9.7 geminal silanols per nm², in which the adatom changes"], "substrate": "The cell has H₂₈O₈₄Si₃₅ and one adatom, in 12.88 × 12.88 Å at 120°, and is 24.8 Å high. The slab was cut from the bulk crystal, with five planes of Si. Its lowest layers are held at the bulk's places, and their cut bonds are capped with OH. Its top was annealed with the learned potential PET-MAD-S 1.6, and r²SCAN+rVV10 then chose among several forms. Its lattice constants are r²SCAN+rVV10's. The clean slab was relaxed in each semilocal method, also from one random shake, which found nothing lower by over 0.02 eV.", "method": {"r²SCAN+rVV10": "Plane-wave PAW in the DFT code, with a cutoff of 570 eV (the middle of a smooth one), 2 × 2 k-points centred on Γ, Gaussian smearing of 0.01 eV extrapolated to zero, and a dipole correction. Spin is collinear, with a free moment. Each site and saddle is converged to 0.03 eV/Å on DFT's own forces, and each saddle's DFT curvature along its path is negative or nearly zero, unless a doubt says otherwise. Forces had an SCF tolerance of 1e-6 eV an atom, which is looser than the default. Each energy had the default, and the program's search for lower electronic states.", "rev-vdW-DF2": "Converged in the same way in the same cell, with a cutoff of 510 eV. Its points began at r²SCAN+rVV10's, and it had no search of its own for other sites or paths.", "PBEsol": "Converged in the same way in the same cell, with a cutoff of 510 eV. Its points began at r²SCAN+rVV10's, and it had no search of its own for other sites or paths.", "HSE06+D3(BJ)": "Single points on r²SCAN+rVV10's structures, at 510 eV, with the search for lower electronic states. D3 has its published weights, under which its coefficients can jump along a path, so the barriers are HSE06's without it. Only each route's highest saddle was repeated.", "search": "The learned potential PET-MAD-S v1.6.0, corrected to this case's 251 r²SCAN+rVV10 points, proposed the structures. From 14 unlike places it found 48 sites and traced 72 paths between sites. Exchange with the surface's atoms isn't covered. Every energy here is DFT's, but which sites a saddle joins, and the stability of each point in other directions, rest on that corrected potential. Two uncorrected potentials also relaxed starts on and between the surface's caps. DFT tried 1 proposal of theirs, which gave no site under the lowest until then. Routes that stop at a minimum beneath the surface weren't sought.", "left_out": "The energies have no zero-point or thermal part, and no spin–orbit coupling. The cell is neutral, and the surface has no defects but those named."}, "known_errors": ["Against 87 measured barriers on flat faces, mostly of metals, r²SCAN+rVV10's median error is 26% (0.08 eV), more often too high than too low, which misses our mark of 20%. Between cases that share an adatom or a substrate and differ by over 0.1 eV, it has the right order in 169 of 186 pairs, with a mean error of 47% of the mean difference. The measurements have errors too, and those of different laboratories sometimes differ severalfold. Only 9 of them aren't on metals (Ge(001), Si(001), TiO2(110), graphene), and there the median error is 31% (0.09 eV), or 26% in PBEsol.", "Against 26 measured adsorption energies of metal atoms, nearly all on metals, r²SCAN+rVV10's median error is 26% (0.53 eV; always guessing the measured median gives 15%), and it binds too strongly in 21. That misses our mark of 10%.", "A harder search from other starts, begun on another potential, was made for 19 random cases of this sort (4 slower ones, on the less symmetric faces above all, had not ended, and may do worse). It changed 1 of 18 barriers by over 0.03 eV (+0.12 eV), and 3 more had a value in only one of the searches. Rearranged structures are only met by chance, and it met one over 0.1 eV below the usual search's lowest in 4 of those cases. In one its lowest site was 0.1 eV (3%) lower.", "Thicker or wider slabs of this sort weren't tried with an adatom."], "meanings": "An adsorption energy is from the clean slab and the free atom, and is negative where the atom binds. A barrier for hopping is the highest saddle on the lowest route that was found from the adatom's lowest site to a copy of it, less that site's energy. A structure counts as rearranged, and not as a site, if an atom of the slab has left its place, or if the adatom lies over 2 Å below where it would touch the slab from above (by covalent radii). The capping O isn't counted in that height, so a site may lie between the caps or under them. At a site no such O has come off the slab. Hydrogen isn't counted in that height, and at a site the hydrogens may have turned, and one may have left its atom, by up to 4.2 Å.", "doubts": ["Some of these results are doubtful; see the notes after them."], "energies_eV": {"adsorption energy at the search's lowest site, which is only metastable": {"r²SCAN+rVV10": -3.944, "rev-vdW-DF2": -3.699, "HSE06+D3(BJ)": -3.688}, "adsorption energy in a structure with a surface bond to H opened": {"r²SCAN+rVV10": -4.536, "rev-vdW-DF2": -4.305, "PBEsol": -4.525}, "adsorption energy in the rearranged structure": {"r²SCAN+rVV10": -8.82}}, "not_found": ["PBEsol lacks a value where a point relaxed away to another place.", "r²SCAN+rVV10 has no barrier for hopping in the easiest direction, as its search ended at its limit of paths or time with no route for that."], "agreement_between_methods": ["The adsorption energy spans 0.256 eV among these 3 methods, or 7% of their mean size.", "The adsorption energy in a structure with a surface bond to H opened spans 0.231 eV among these 3 methods, or 5% of their mean size.", "They agree on the sign of each energy that more than one of them gives."], "sites_and_saddles_in_r²SCAN+rVV10": {"lowest site": {"nearest_neighbours_A": "1 H at 1.90, 1 O at 1.91, 1 O at 2.15", "height_over_the_clean_slab's_outermost_atom_A": 1.18, "most_displaced_atom_of_the_slab_but_any_H_that_keeps_its_bond": "H, by 2.80 Å, with its neighbours 1 H at 1.49, 1 Hf at 1.90 Å", "adatom's_Bader_charge_e": 1.39, "adatom's_Hirshfeld_moment_muB": -0.1, "highest_filled_and_lowest_empty_level_at_the_sampled_k_points_from_the_vacuum_eV": {"r²SCAN+rVV10": [-4.01, -2.36], "HSE06+D3(BJ)": [-4.23, -2.0]}, "atoms_around_the_adatom_A": "Hf 0.00 0.00 0.00; H 1.54 0.90 0.66; O -0.37 1.20 -1.44; O -0.79 -1.68 -1.10; H -1.77 -1.77 -1.24; H 2.39 1.54 -0.39; Si 0.21 -2.44 -2.23; O 1.41 -1.50 -2.73; Si -0.84 2.52 -2.22; O 3.05 1.91 -1.04; O -1.72 3.50 -1.26; H 4.10 -0.38 -0.36; O -3.12 0.15 -2.73; O 0.79 -3.78 -1.58"}, "rearranged structure": {"energy_over_the_lowest_site_eV": -4.877, "nearest_neighbours_A": "1 H at 1.82, 1 O at 1.92, 1 O at 2.00, 1 O at 2.03", "height_over_the_clean_slab's_outermost_atom_A": 0.21, "most_displaced_atom_of_the_slab_but_any_H_that_keeps_its_bond": "H, by 4.57 Å, with its neighbours 1 H at 0.74 Å", "adatom's_Bader_charge_e": 2.54, "adatom's_Hirshfeld_moment_muB": 0.0, "highest_filled_and_lowest_empty_level_at_the_sampled_k_points_from_the_vacuum_eV": {"r²SCAN+rVV10": [-7.86, -2.15]}, "atoms_around_the_adatom_A": "Hf 0.00 0.00 0.00; H -0.27 0.54 1.72; O 1.39 -1.32 0.03; O 1.10 1.55 -0.60; O -1.71 -1.05 -0.29; O -1.36 0.87 -1.69; Si -2.63 -0.11 -1.18; Si 2.21 -1.99 -1.19; Si 0.92 3.00 -1.27; O 1.14 -2.19 -2.41; Si -0.93 1.66 -3.08; O -3.66 0.79 -0.30; H 3.60 -0.32 1.31; O 0.03 2.85 -2.63; O 3.36 -1.00 -1.73; H -0.81 3.84 -0.16; O 0.14 4.02 -0.26; H -3.24 2.47 -0.30; O -0.17 0.65 -4.09"}, "structure with a surface bond to H opened": {"found": "Apart from the search, by a relaxation that began with the atom inside such a bond. Here one O–H bond has gone from 0.97 to 3.23 Å, with that H 1.84 Å from the adatom. Any other method relaxed this structure.", "nearest_neighbours_A": "1 H at 1.84, 1 O at 1.95, 1 O at 2.17", "height_over_the_clean_slab's_outermost_atom_A": 1.09, "most_displaced_atom_of_the_slab_but_any_H_that_keeps_its_bond": "H, by 2.99 Å, with its neighbours 1 Hf at 1.84 Å", "adatom's_Hirshfeld_moment_muB": 0.02, "atoms_around_the_adatom_A": "Hf 0.00 0.00 0.00; H 0.05 -0.18 1.83; O 1.70 0.28 -0.91; O -1.79 -0.20 -1.22; H -2.10 -1.17 -1.30; H 1.85 2.20 -1.03; Si 2.49 -0.56 -2.05; Si -2.34 1.11 -2.09; O -1.00 1.86 -2.59; O 1.47 -0.86 -3.29; O -2.30 -2.72 -1.22; O -0.05 -2.83 -2.61; O 2.28 3.01 -1.36; O -3.26 2.05 -1.14; O 3.29 -1.85 -1.48; H 2.85 -2.66 -1.17"}}, "clean_surface": {"band_edges_on_a_Γ_centred_3x3_mesh_from_the_vacuum_eV": {"r²SCAN+rVV10": [-8.37, -1.91], "HSE06+D3(BJ)": [-9.29, -1.64]}, "the_same_at_the_k_points_of_the_adatom's_runs,_which_can_miss_the_edges": {"r²SCAN+rVV10": [-8.36, -1.91], "HSE06+D3(BJ)": [-9.28, -1.64]}}, "free_atom": {"moment_muB": {"r²SCAN+rVV10": 2.0, "rev-vdW-DF2": 2.0, "PBEsol": 2.0, "HSE06+D3(BJ)": 2.0}}, "notes_on_the_results": {"doubts": ["The search's lowest site has opened a bond of the surface's caps. A separate start, with the atom inside one of the surface's bonds to H, ended with one O–H bond open, 0.59 eV lower in r²SCAN+rVV10. So any barriers are those of a metastable adatom, and the barrier to that reaction wasn't calculated.", "The search in r²SCAN+rVV10 stopped at its limit of paths or time, with rival routes untraced, so a barrier may be too high.", "The search met a structure in which the atom has gone beneath the surface, or displaced or reacted with its atoms, and which is 4.88 eV lower in r²SCAN+rVV10. So any barriers are those of a metastable adatom, and the barrier to that structure, which wasn't calculated, may be lower.", "At the lowest site one O–H bond has gone from 0.98 to 2.85 Å, with that H 1.90 Å from the adatom. So the adsorption energy includes a partial or whole reaction with the surface, and a hop may break and remake such bonds.", "At the lowest site an atom far from the adatom has moved by 0.6 Å, so its energy probably depends on the cell's size."]}, "run_times": ["r²SCAN+rVV10 relaxation of a clean slab (147 atoms): 150 s on 16 vCPUs (AMD EPYC).", "search for sites and paths on the learned potential PET-MAD-S v1.6.0 (148 atoms): 1,763 s on 16 vCPUs (AMD EPYC).", "r²SCAN+rVV10 single points that steer the search in the DFT code, 15 runs (148 atoms): 244 to 1,029 s each on 16 vCPUs (AMD EPYC, AMD EPYC 9755, Intel Xeon).", "search for sites and paths on the learned potential PET-MAD-S v1.6.0, corrected to the DFT points so far, 8 runs (148 atoms): 10,902 to 20,528 s each on 16 vCPUs (AMD EPYC, Intel Xeon).", "r²SCAN+rVV10 points that settle a minimum, and its search for lower states, in the DFT code, 16 runs (148 atoms): 67 to 225 s each on one H100.", "r²SCAN+rVV10 single points that steer the search in the DFT code, 22 runs (148 atoms): 15 to 56 s each on one H100.", "r²SCAN+rVV10 points that settle a saddle, and its search for lower states, in the DFT code, 4 runs (148 atoms): 50 to 86 s each on one H100.", "search for sites between the caps, on the learned potential PET-MAD-S v1.6.0 (148 atoms): 407 s on 16 vCPUs (Intel Xeon).", "search for sites between the caps, on the learned potential PET-OMat-S v1.0.0 (148 atoms): 341 s on 16 vCPUs (AMD EPYC).", "r²SCAN+rVV10 single point of a clean slab, with the search for lower states, in the DFT code (147 atoms): 100 s on 16 vCPUs (AMD EPYC).", "r²SCAN+rVV10 states of a free atom in the DFT code (1 atoms): 61 s on 8 vCPUs (AMD EPYC).", "r²SCAN+rVV10 single point of a clean slab, for its band edges, in the DFT code (147 atoms): 8 s on one H200.", "rev-vdW-DF2 relaxation of a clean slab, 2 runs (147 atoms): 79 to 175 s each on 16 vCPUs (AMD EPYC).", "rev-vdW-DF2 points that settle a minimum, and its search for lower states, in the DFT code, 2 runs (148 atoms): 98 s each on one H100.", "PBEsol relaxation of a clean slab, 2 runs (147 atoms): 68 to 172 s each on 16 vCPUs (AMD EPYC).", "PBEsol points that settle a minimum, and its search for lower states, in the DFT code, 2 runs (148 atoms): 161 to 168 s each on one H100.", "rev-vdW-DF2 single point of a clean slab, with the search for lower states, in the DFT code (147 atoms): 112 s on 16 vCPUs (AMD EPYC).", "rev-vdW-DF2 states of a free atom in the DFT code (1 atoms): 42 s on 8 vCPUs (AMD EPYC).", "PBEsol single point of a clean slab, with the search for lower states, in the DFT code (147 atoms): 172 s on 16 vCPUs (AMD EPYC).", "PBEsol states of a free atom in the DFT code (1 atoms): 37 s on 8 vCPUs (AMD EPYC).", "HSE06+D3(BJ) single point of a clean slab, with the search for lower states, in the DFT code (147 atoms): 44 s on one H100.", "HSE06+D3(BJ) states of a free atom in the DFT code (1 atoms): 104 s on 8 vCPUs (AMD EPYC).", "HSE06+D3(BJ) single point of a clean slab, for its band edges, in the DFT code (147 atoms): 13 s on one H100.", "HSE06+D3(BJ) single points, with the search for lower states, in the DFT code (148 atoms): 91 s on one H100."]}